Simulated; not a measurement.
{"formula": "Mn3Si", "space_group": "Fm-3m", "property": "shifts of the vibrations at Γ with pressure", "method": {"name": "harmonic modes at Γ, from force constants by displacements in r²SCAN, in cells with 2% less and more volume, with the shape and atoms relaxed, in the same magnetic order", "program": "The DFT code, with our own scripts for the modes and their slopes", "known_error": "In our only test on a metal, Sb, the slope was nearly twice the measured one, while in 14 insulators without moments, half of 62 measured slopes, all under 10 cm⁻¹ per GPa, were met within 0.4."}, "notes": ["A Grüneisen parameter is −d ln ν/d ln V, and a slope is that times the frequency over the bulk modulus, both at zero pressure and 0 K.", "In our tests, two codes' Grüneisen parameters differed by up to 0.15 for lines above 170 cm⁻¹, and mostly by up to 0.4 for those from 90 to 150, and none under 90 was compared.", "The k-points can move a metal's low modes far: in our tests a denser mesh raised one by half in one metal, and made a large imaginary one real in another.", "The remaining notes are on the crystal's structure and ground state.", "A real form can lie above another if it is made at high pressure or temperature. DFT can also misrank two forms, as r²SCAN puts rutile above anatase, and hcp Co above bcc.", "r²SCAN can give a metal moments that are too large, or that the real one lacks, and can choose the wrong order.", "r²SCAN's large moments on Mn made several metals' volumes over 5% too large in our tests."], "caution": "Some of these results are doubtful; see the notes after them.", "structure": {"cell": {"a": 5.645}, "sites": [["Mn", "4a", 0, 0, 0], ["Mn", "8c", 0.25, 0.25, 0.25], ["Si", "4b", 0.5, 0.5, 0.5]], "relaxed_in": "r²SCAN", "starting_structure": "a measured one from the Crystallography Open Database"}, "values": {"highest_mode_slope_cm-1_per_GPa": 3.3, "highest_mode_gruneisen_parameter": 1.87, "least_gruneisen_parameter_of_modes_from_50_cm-1": 1.44, "modes": [{"frequency_cm-1": 263, "symmetry": "T1u", "allowed_in": "infrared", "gruneisen_parameter": 1.44, "slope_cm-1_per_GPa": 1.9, "kinetic_energy_and_motion": "Mn 91%"}, {"frequency_cm-1": 299, "symmetry": "T2g", "allowed_in": "Raman", "gruneisen_parameter": 1.92, "slope_cm-1_per_GPa": 2.9, "kinetic_energy_and_motion": "Mn 100%"}, {"frequency_cm-1": 352, "symmetry": "T1u", "allowed_in": "infrared", "gruneisen_parameter": 1.87, "slope_cm-1_per_GPa": 3.3, "kinetic_energy_and_motion": "Si 76%, Mn 24%; stretches Mn–Si"}], "bulk_modulus_GPa": 197}, "ground_state": {"method": "r²SCAN", "program": "dft", "energy_above_hull_meV_per_atom": 80, "magnetic_order": "ferrimagnetic"}, "notes_on_the_results": {"notes": ["If it's really a metal, free electrons largely hide the infrared lines.", "A separate calculation of its harmonic spectrum, by frozen waves, found no imaginary mode at its own wavevectors.", "The remaining notes are on the crystal's structure and ground state.", "The crystal lies 80 meV per atom above another structure of this formula, one from our own calculations in space group I4/mmm."]}, "run_times": {"this_property": ["r²SCAN relaxation in a fixed cell, 3 runs (4 atoms, 17×17×17 k-mesh, spin-polarised, 1 step): 6 to 8 s each on 16 vCPUs (AMD EPYC), summing to 22 s.", "r²SCAN finite-difference Γ-point phonons with their ground state, 3 runs (4 atoms, 17×17×17 k-mesh, spin-polarised): 70 to 75 s each on 16 vCPUs (AMD EPYC), summing to 3.6 min.", "Together these used 64 vCPU-minutes."]}}